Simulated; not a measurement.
{"what": "the F 1s, Hf 4f, Zr 3d and O 1s XPS lines at a defect", "defect": "a vacancy of O", "passivant": "2 F", "place": "0.7 Å into the orthorhombic Hf₀.₅Zr₀.₅O₂ from interface 1, orthorhombic Hf₀.₅Zr₀.₅O₂(100) under amorphous SiO₂", "stack": "orthorhombic Hf₀.₅Zr₀.₅O₂(100) on amorphous SiO₂", "series": ["XPS lines: the passivants of one O vacancy (at O137, a vacancy of O) in a stack of orthorhombic Hf₀.₅Zr₀.₅O₂(100) on amorphous SiO₂, by the passivant"], "model": "The clean cell has 261 atoms and is 11.3 × 11.3 Å in the plane. It repeats 13 Å of orthorhombic Hf₀.₅Zr₀.₅O₂ and 13 Å of amorphous SiO₂, with no vacuum. The periodic stack has 13 Å of orthorhombic Hf₀.₅Zr₀.₅O₂(100), at its own lattice, and 13 Å of amorphous SiO₂, with two abrupt interfaces and no hydrogen. The crystal's longest axis is normal to the interfaces, so it is polarised along them, and not across them. The glass was melted and quenched between the crystal's faces, with springs to keep the crystal whole, on the learned potential NEP89, and then annealed on the learned potential PET-MAD, while a restraint kept the layers from polarising along the normal. This one was chosen from 8 that r²SCAN relaxed, by their energies, gaps, built-in fields and odd coordinations. It was made with Hf, of which Zr then replaced half, in an ordered pattern. r²SCAN aged it by keeping whichever of 252 local disturbances lowered it, and relaxed its atoms and its period. It is one model of many possible local structures.", "method": "XPS binding energies by ΔSCF in VASP 6.6.1, with plane waves to 420 eV and PAW potentials, in the screened hybrid HSE06, the meta-GGA r²SCAN and the GGA PBEsol, each self-consistent. A binding energy is the total energy with one core electron taken from one atom, less the ground state's, with the atoms held. The valence electrons relax about the hole. The hole is spherical and has no spin, and the other core electrons are frozen, so there are no multiplets, spin–orbit splittings, satellites or widths. The structures were relaxed beforehand in our DFT code's HSE06. The runs have the one k-point (¼, ¼, ¼). The electron leaves the cell, and the hole's periodic images are removed by this study's own solution of Komsa and Pasquarello's model, with the layers' calculated optical permittivities. That leaves a lone hole at its nearest interface, with the thick layer on each side going on for ever, and with any layer of under 8.5 Å between them as it is. No layer has free carriers. The defect has the lowest form that a search found near its site, from starts that were built by rule or proposed by learned potentials. It's named as it was built, and its bonds show what it became. Only a few of the added and near atoms have a hole. Most near ones were picked for a bond to an added atom or for the largest change of their potential in our DFT code, so they aren't typical. Each charge has the spin that a search for lower electronic states found in our DFT code, and keeps it with the hole. Of the charges that stayed at the defect, those given are up to three that HSE06 has lowest as the Fermi level crosses the gap of orthorhombic Hf₀.₅Zr₀.₅O₂, with the one at its top, and the neutral one of a bare O vacancy. None under −4 was tried, and those over +4 only for some impurities and added protons. The defect's own images are removed by that model too, with static permittivities, and its cell is lined up with the clean stack at the far atoms. The PAW files are F, Hf_sv_GW, O, Si_GW and Zr_sv. VASP's warning from BRMIX comes once, as a charged cell's run starts from neutral atoms' densities, and is harmless there. Where mixing didn't settle, a run went on by direct minimisation, and any error from FEXCP is that first try's.", "known_errors": "Against measurements, this study's HSE06 values (r²SCAN's at metals) were off on average by 0.32 eV (28.4%) in 55 shifts of atoms at interfaces or defects (with the right sign in 50 of the 51 of 0.3 eV or more), 0.33 eV (12.1%) in 16 shifts between layers (with the right sign in 16 of the 16 of 0.3 eV or more) and 0.42 eV (42% of a typical shift of 1 eV) in 38 lines counted from another element's or from a metal's Fermi level. Our marks are 25% with nine right signs in ten for each of the first two groups, and 0.5 eV for the third. By those, the first misses. Without GeO₂'s values, whose miss led us to change Ge's PAW file, the first group was 0.29 eV (26.6%) off, and the first misses. 49 more measured values have no calculated one. A measured peak's assignment to a bonding is itself often inferred, and some were measured on another shell, as Ga's and Ge's 3d. Of the shifts in the first two groups, O's 12 were 0.50 eV (32.1%) off. As a test of the frozen core, HSE06's shifts between gas molecules were set against all-electron ΔSCF in PySCF: F 1s was, on average over 9 shifts, 0.05 eV (3%) off, mostly too large; Hf 4f was, on average over 3 shifts, 0.29 eV (21%) too large; Zr 3d was, in one shift, 0.09 eV (4%) too large; O 1s was, on average over 15 shifts, 0.02 eV (1%) off. In r²SCAN, a cell of twice the area moved six shifts in three clean stacks by up to 0.04 eV (4% of a shift of 1 eV), and a 4 × 4 mesh of k-points by up to 0.01. A shift between two layers includes this model's interface dipole. Its error can only be judged from the band offsets, which have the functional's own error too. Over this study's defects the size checks average 0.02, 0.03 and 0.07 eV at charges 0, ±1 and ±2 (about 9, 3 and 6% of the initial-state changes), though far-reaching forms have none. At ±3 and ±4, where few have one, the correction for the defect's images averages 0.4 eV (25%). No higher charge has one, so those are the least sure. ", "conventions": "A shift is positive where the binding energy is higher, and counts from a layer's mean line in the clean stack: Hf 4f, Zr 3d and O 1s from that of the orthorhombic Hf₀.₅Zr₀.₅O₂. A mean line is that of the layer's regular inner atoms, with their mean initial state and the mean screening of up to three of them. A shift's initial-state part is that of the core's Kohn–Sham level in the ground state, and its final-state part is the rest, which comes from how the hole is screened. Each binding energy is calculated as a difference from the same line in a gas, and put on an absolute scale by the measured F 1s at 694.23 eV in HF (as given in Huang, J. Chem. Theory Comput., 20, 7990, 2024) and O 1s at 539.9 eV in H₂O (as given in Huang, J. Chem. Theory Comput., 20, 7990, 2024). A shift uses no measured value. The valence edge of orthorhombic Hf₀.₅Zr₀.₅O₂ is its bulk's, at the layer's middle in the clean stack, in each functional's own bands, and a crystal's includes spin–orbit coupling. Its distance from this cell's last filled level is our DFT code's, with r²SCAN's for PBEsol. A measurement from the Fermi level is higher by that level's height over the edge. An IAO charge is an atom's charge in our DFT code's intrinsic atomic orbitals, in HSE06, without the hole. Atoms keep their numbers in the clean stack. A depth counts from the plane that divides two layers, which an interface's own atoms can lie on either side of. Interface 1 is orthorhombic Hf₀.₅Zr₀.₅O₂(100) under amorphous SiO₂. Interface 2 is orthorhombic Hf₀.₅Zr₀.₅O₂(100) over amorphous SiO₂. Added atoms follow the last. A change is an atom's binding energy with the defect, less its own in the clean stack. Places in Å count from the defect's centre, with z across the layers.", "mean_lines_of_the_clean_stack": [{"line": "Hf 4f", "layer": "orthorhombic Hf₀.₅Zr₀.₅O₂", "inner_atoms": 15, "of_which_a_hole_counts_in_the_mean": 3, "shift_eV": "the zero", "Hf 4f binding energy from the valence edge of orthorhombic Hf₀.₅Zr₀.₅O₂, less that of gaseous HfF₄ from the vacuum, eV": {"HSE06": -11.66, "r²SCAN": -10.88, "PBEsol": -10.62}, "standard_deviation_of_their_initial_state_shifts_in_PBEsol_eV": 0.1, "slope_of_the_layer's_initial_state_shifts_along_z_in_PBEsol_eV_per_nm": 0.14, "part of the line that is screening by the other layers, in the continuum model, eV": 0.06}, {"line": "Zr 3d", "layer": "orthorhombic Hf₀.₅Zr₀.₅O₂", "inner_atoms": 15, "of_which_a_hole_counts_in_the_mean": 3, "shift_eV": "the zero", "Zr 3d binding energy from the valence edge of orthorhombic Hf₀.₅Zr₀.₅O₂, less that of gaseous ZrF₄ from the vacuum, eV": {"HSE06": -11.93, "r²SCAN": -11.14, "PBEsol": -10.85}, "standard_deviation_of_their_initial_state_shifts_in_PBEsol_eV": 0.07, "slope_of_the_layer's_initial_state_shifts_along_z_in_PBEsol_eV_per_nm": 0.14, "part of the line that is screening by the other layers, in the continuum model, eV": 0.05}, {"line": "O 1s", "layer": "orthorhombic Hf₀.₅Zr₀.₅O₂", "inner_atoms": 46, "of_which_a_hole_counts_in_the_mean": 3, "shift_eV": "the zero", "O 1s binding energy from the valence edge of orthorhombic Hf₀.₅Zr₀.₅O₂, eV": {"HSE06": 527.29, "r²SCAN": 527.99, "PBEsol": 528.4}, "standard_deviation_of_their_initial_state_shifts_in_PBEsol_eV": 0.2, "slope_of_the_layer's_initial_state_shifts_along_z_in_PBEsol_eV_per_nm": 0.14, "part of the line that is screening by the other layers, in the continuum model, eV": 0.05}, {"line": "O 1s", "layer": "amorphous SiO₂", "inner_atoms": 40, "of_which_a_hole_counts_in_the_mean": 3, "shift_eV": {"HSE06": 1.84, "r²SCAN": 1.93, "PBEsol": 1.84}, "O 1s binding energy from the valence edge of orthorhombic Hf₀.₅Zr₀.₅O₂, eV": {"HSE06": 529.13, "r²SCAN": 529.92, "PBEsol": 530.24}, "standard_deviation_of_their_initial_state_shifts_in_PBEsol_eV": 0.16, "slope_of_the_layer's_initial_state_shifts_along_z_in_PBEsol_eV_per_nm": -0.28, "part of the line that is screening by the other layers, in the continuum model, eV": -0.11}], "the_same_atoms_in_the_clean_stack": [{"atom": "Hf49", "place": "0.7 Å into the orthorhombic Hf₀.₅Zr₀.₅O₂ from interface 1", "bonds_angstrom": {"O137": 1.983, "O229": 2.004, "O126": 2.096, "O132": 2.162, "O115": 2.263, "O205": 2.331}, "iao_charge": 1.63, "Hf 4f shift, eV": {"HSE06": 0.27, "r²SCAN": 0.26, "PBEsol": 0.25}, "parts_of_PBEsol's_shift_eV": {"initial_state": 0.08, "final_state": 0.17}}, {"atom": "Zr45", "place": "1.5 Å into the orthorhombic Hf₀.₅Zr₀.₅O₂ from interface 1", "bonds_angstrom": {"O137": 1.933, "O100": 2.097, "O117": 2.146, "O127": 2.158, "O134": 2.162, "O101": 2.255, "O225": 2.292}, "iao_charge": 1.57, "Zr 3d shift, eV": {"HSE06": -0.36, "r²SCAN": -0.33, "PBEsol": -0.31}, "parts_of_PBEsol's_shift_eV": {"initial_state": -0.43, "final_state": 0.12}}, {"atom": "O225", "place": "at interface 1", "bonds_angstrom": {"Si177": 1.631, "Hf46": 2.125, "Zr45": 2.292}, "bond_angles_degrees": [92, 101, 131], "iao_charge": -0.86, "O 1s shift, eV": {"HSE06": 0.46, "r²SCAN": 0.49, "PBEsol": 0.46}, "parts_of_PBEsol's_shift_eV": {"initial_state": -0.21, "final_state": 0.67}}], "with_the_defect": [{"charge": "0", "net_spin_moment_mu_B": 0, "Fermi levels at which our DFT code's HSE06 has it lowest of the charges that stayed at the defect, in eV over the valence edge of orthorhombic Hf₀.₅Zr₀.₅O₂ where that layer comes nearest, in a gap of 5.57 eV": [0.0, 5.57], "place": "0.7 Å into the orthorhombic Hf₀.₅Zr₀.₅O₂ from interface 1", "new_bonds_angstrom": {"Zr45–F262": 2.04, "Zr45–F263": 2.15, "Hf49–F262": 2.26, "Hf49–F263": 2.16}, "broken_bonds_angstrom": {"Zr45–O225": 3.56, "Hf46–O98": 2.86}, "atoms_with_a_hole": [{"atom": "F263", "which": "added", "place": "0.8 Å into the orthorhombic Hf₀.₅Zr₀.₅O₂ from interface 1", "bonds_angstrom": {"Zr45": 2.147, "Hf49": 2.158}, "bond_angles_degrees": [108], "iao_charge": -0.5, "F 1s binding energy from the valence edge of orthorhombic Hf₀.₅Zr₀.₅O₂, eV": {"HSE06": 682.51, "r²SCAN": 683.3, "PBEsol": 683.47}}, {"atom": "Hf49", "which": "bonded to the added F", "place": "0.7 Å into the orthorhombic Hf₀.₅Zr₀.₅O₂ from interface 1", "bonds_angstrom": {"O229": 1.985, "O132": 2.077, "O126": 2.092, "F263": 2.158, "O115": 2.245, "F262": 2.261, "O205": 2.456}, "iao_charge": 1.7, "Hf 4f shift, eV": {"HSE06": 1.0, "r²SCAN": 0.94, "PBEsol": 0.9}, "parts_of_PBEsol's_shift_eV": {"initial_state": 0.69, "final_state": 0.21}, "change_eV": {"HSE06": 0.73, "r²SCAN": 0.69, "PBEsol": 0.64}, "parts_of_PBEsol's_change_eV": {"initial_state": 0.61, "final_state": 0.03}}, {"atom": "Zr45", "which": "bonded to the added F", "place": "1.6 Å into the orthorhombic Hf₀.₅Zr₀.₅O₂ from interface 1", "bonds_angstrom": {"F262": 2.039, "O100": 2.043, "O127": 2.076, "O134": 2.084, "O101": 2.12, "F263": 2.147, "O117": 2.159}, "iao_charge": 1.63, "Zr 3d shift, eV": {"HSE06": 0.28, "r²SCAN": 0.26, "PBEsol": 0.22}, "parts_of_PBEsol's_shift_eV": {"initial_state": 0.02, "final_state": 0.2}, "change_eV": {"HSE06": 0.64, "r²SCAN": 0.59, "PBEsol": 0.53}, "parts_of_PBEsol's_change_eV": {"initial_state": 0.44, "final_state": 0.09}}, {"atom": "O225", "which": "3.7 Å from the defect's centre", "place": "0.7 Å into the amorphous SiO₂ from interface 1", "bonds_angstrom": {"Si177": 1.584, "Hf46": 1.998}, "bond_angles_degrees": [125], "iao_charge": -0.85, "O 1s shift, eV": {"HSE06": -0.45, "r²SCAN": -0.39, "PBEsol": -0.37}, "parts_of_PBEsol's_shift_eV": {"initial_state": -1.21, "final_state": 0.84}, "change_eV": {"HSE06": -0.91, "r²SCAN": -0.88, "PBEsol": -0.84}, "parts_of_PBEsol's_change_eV": {"initial_state": -0.99, "final_state": 0.15}}], "near_atoms_angstrom": {"F263": [0.33, -0.82, -0.07], "F262": [-0.54, 1.33, 0.05], "Zr45": [-1.53, -0.16, -0.92], "Hf49": [1.67, 0.86, -0.01], "O229": [1.15, 1.04, 1.9], "O100": [-0.3, 0.1, -2.53], "O244": [-1.33, 0.16, 2.43], "O115": [2.3, -0.48, -1.7], "O126": [1.07, 2.3, -1.41], "O127": [-1.58, -2.21, -1.26], "O134": [-3.03, -0.08, 0.52], "O205": [3.02, -0.97, 0.92], "O135": [-0.78, -2.87, 1.47], "O196": [1.45, -2.95, 0.59], "O117": [-2.26, 1.67, -1.8], "Si177": [-2.7, 0.85, 1.87], "Si159": [0.68, -2.63, 2.06], "Hf50": [-0.31, -3.49, -0.42], "O225": [-2.47, 2.35, 1.41], "Hf46": [-2.84, 3.05, -0.42], "O233": [-1.13, 4.16, 0.26]}, "PBEsol's initial-state changes of the near atoms' lines, with no hole, eV": {"Zr45 3d": 0.44, "Hf49 4f": 0.61, "O229 1s": 0.01, "O100 1s": 0.35, "O244 1s": 0.02, "O115 1s": 0.01, "O126 1s": -0.23, "O127 1s": 0.22, "O134 1s": 0.36, "O205 1s": -0.08, "O135 1s": 0.03, "O196 1s": -0.04, "O117 1s": -0.04, "Si177 2p": -0.31, "Si159 2p": -0.02, "Hf50 4f": 0.08, "O225 1s": -0.99, "Hf46 4f": -0.18, "O233 1s": -0.22}}], "agreement_of_the_functionals_on_the_changes": {"margin": 0.1, "all methods": {"on_each_atom's_sign": {"agree": 3, "disagree": 0}, "on_each_pair's_order": {"agree": 2, "disagree": 0, "too_close_to_tell": 1}}, "r²SCAN against HSE06": {"on_each_atom's_sign": {"agree": 3, "disagree": 0}, "on_each_pair's_order": {"agree": 2, "disagree": 0, "too_close_to_tell": 1}, "mean_difference": -0.02, "mean_absolute_difference_as_percent_of_the_mean_size": 5.3, "mean_absolute_difference_in_changes_between_atoms_as_percent_of_their_mean_size": 4.9}, "PBEsol against HSE06": {"on_each_atom's_sign": {"agree": 3, "disagree": 0}, "on_each_pair's_order": {"agree": 2, "disagree": 0, "too_close_to_tell": 1}, "mean_difference": -0.0433, "mean_absolute_difference_as_percent_of_the_mean_size": 11.8, "mean_absolute_difference_in_changes_between_atoms_as_percent_of_their_mean_size": 11.0}}, "median minutes for one hole on 32 CPUs, with each functional starting from the last one's orbitals": {"PBEsol": 6.4, "r²SCAN": 6.3, "HSE06": 40.0}, "run_times": ["single points of the ground state in VASP, in PBEsol, then r²SCAN, then HSE06, 2 runs (261 to 262 atoms): 6,270 to 6,824 s each on 32 vCPUs (AMD EPYC).", "single points with a core hole in VASP, in PBEsol, then r²SCAN, then HSE06, 19 runs (261 to 262 atoms): 2,379 to 4,492 s each on 32 vCPUs (AMD EPYC, Intel Xeon)."]}